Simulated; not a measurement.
{"material": "A free film of α (corundum, R-3c) Al2O3 with (0001) faces, 8 layers of cations thick, with its lattice free, bare", "series": ["A free film of α (corundum, R-3c) Al2O3 with (0001) faces, 8 layers of cations thick, bare. What changes is the strain."], "method": "Plane-wave PAW DFT in VASP 6.6.1, with static nuclei and a 600 eV cutoff, on a neutral periodic film of Al16O24 with 14 Å of vacuum and a dipole correction. It was cut from the crystal's r²SCAN+rVV10 structure (indexed on a cell of 4.750, 4.750 and 12.963 Å at 90.0°, 90.0° and 120.0°), with a face of 4.750 × 4.750 Å at 60.0°. Energies are on a 3×3 k-mesh. Levels are on a 4×4 one with Γ, which can miss a band's edge, and so are HSE06's energies, as differences from r²SCAN+rVV10's. One-shot HSE06 is HSE06's energy and levels on r²SCAN+rVV10's orbitals, without self-consistency. There is no vibrational energy, substrate or electrode. It began as the film that was found at that lattice with the help of the learned potential PET-MAD, whose search is in its own record, and r²SCAN+rVV10 then relaxed its atoms and its face's cell, with steps from PET-MAD. Areas are those before that, and its bonds are compared with the crystal's with that strain undone. Every atom was free, with no symmetry. The other functionals' values are single points on that structure and on its crystal's. By our own marks, a film keeps its phase if at most a twentieth of its middle layers' bonds break, as few are new, and as vectors they lie within 0.35 Å of the crystal's on average. A bond that moves by over 1.2 Å counts as broken.", "known_errors": ["r²SCAN+rVV10's bare surface energies, as means over Wulff shapes, against 17 measured on oxides, nearly all by calorimetry on powders: 28% off on average (our mark is 25%), and 7 are too large in size; the changes between them are 79% off (mark 50%), and 37 of 49 go the right way. This missed our marks. The measurements disagree too: monoclinic ZrO2 has 3.45 J/m² by its heat of solution (Radha et al., 2009), and 1.93 by that of adsorbing water (Drazin and Castro, 2015).", "r²SCAN+rVV10's shifts of the outer atoms, against 18 from diffraction on TiO2, Al2O3, MgO and ZnO: 64% off on average (our mark is 40%), and 12 are too large in size; 16 of 18 have the right sign. This missed our marks.", "The crystals' ionisation energies in HSE06, one-shot or self-consistent, against 9 from photoemission on oxides and GaN: 7% off on average (our mark is 10%), and 3 are too large in size; the changes between them are 71% off (mark 50%), and 24 of 27 go the right way. This missed our marks.", "A search with twice the effort, from another seed, found a lower form, by over 0.02 J/m², in 0 of 40 bare films that keep their phase. The largest gain was 0.00 J/m², or 0% of their mean surface energy.", "The records give the forms so found, but a film with no such start may have missed as much.", "In PBEsol, Quantum ESPRESSO's energies for each area differ from VASP's by 1.1% on average, in 82 of our bare films.", "On average over the 27 of our bare Al2O3 films that had both, one-shot HSE06 differs from self-consistent HSE06 by 0.2% in the energy for each area, +0.06 eV (+0.8%) in the ionisation energy and -0.01 eV (-0.2%) in the gap."], "thickness_at_the_crystal's_density_nm": 1.73, "r²SCAN+rVV10_phase": "Of the 72 bonds that its middle has as cut, it has broken 0, and it has made 0 new. As vectors they lie 0.03 Å from the crystal's. The coordination there is 5.8. So it keeps its phase.", "energies": {"about": "The film's energy over that of its crystal, for the area of its two faces, so it's their mean.", "surface_energy_J_per_m2": {"r²SCAN+rVV10": 2.114, "r²SCAN": 1.87, "PBEsol": 1.772, "LDA": 2.01, "one-shot HSE06": 1.701, "spread_as_percent_of_the_main_value": 20}, "the_compound's_usual_phase": "α (corundum, R-3c)", "the_film's_energy_over_that_phase's_crystal_meV_per_cation": {"r²SCAN+rVV10": 322.3, "r²SCAN": 285.0, "PBEsol": 270.0, "LDA": 306.3, "one-shot HSE06": 259.2}}, "r²SCAN+rVV10_stress": {"principal_strains_percent": [0.87, 0.86], "energy_gained_by_freeing_the_lattice_meV_per_cation": 5.7}, "levels_eV": {"the_top's_vacuum_over_the_bottom's": {"r²SCAN+rVV10": 0.0, "r²SCAN": 0.0, "PBEsol": 0.0, "LDA": 0.0}, "about_the_edges": "Against the vacuum beside each face. The film's own edges are its last filled and first empty levels, wherever in the film they lie. The crystal's edges are those of the bulk, placed by the mean potential at the middle layers' cations, so they leave out surface states and confinement.", "the_film's_own_edges": {"r²SCAN+rVV10": {"top": {"ionisation_energy": 6.82, "electron_affinity": 1.28}, "bottom": {"ionisation_energy": 6.82, "electron_affinity": 1.28}, "gap": 5.55}, "one-shot HSE06": {"top": {"ionisation_energy": 7.65, "electron_affinity": 1.23}, "bottom": {"ionisation_energy": 7.65, "electron_affinity": 1.23}, "gap": 6.42}}, "the_crystal's_edges": {"r²SCAN+rVV10": {"top": {"ionisation_energy": 6.97, "electron_affinity": -0.22}, "bottom": {"ionisation_energy": 6.98, "electron_affinity": -0.21}, "gap": 7.19}, "one-shot HSE06": {"top": {"ionisation_energy": 7.79, "electron_affinity": -0.35}, "bottom": {"ionisation_energy": 7.79, "electron_affinity": -0.35}, "gap": 8.14}}}, "r²SCAN+rVV10_structure": {"about": "Coordinations are Hoppe's effective ones, with their weighted bond lengths. An anion's charge is Bader's, with its hydrogens'. A face's anions are those down to 1.2 Å under its outer layer of cations. As cut, each layer has cations at more than one height, and the spacings are between the layers' mean heights, not between single planes.", "space_group_within_0.05_A": "P-3", "its_cut_leaves_two_like_faces": true, "the_crystal": {"coordination": 5.8, "bond_A": 1.899, "bader_charge_e": 2.52, "anions": ["6 O on 4 cations at 1.91 Å, -1.68 e"]}, "layers_of_cations_from_the_top": {"coordination": [4.3, 5.9, 5.8, 5.8, 5.8, 5.8, 5.9, 4.3], "bond_A": [1.804, 1.909, 1.912, 1.907, 1.907, 1.912, 1.909, 1.804], "bader_charge_e": [2.48, 2.52, 2.52, 2.52, 2.52, 2.52, 2.52, 2.48]}, "spacings_between_them_A": [2.221, 2.168, 2.14, 2.168, 2.221], "their_changes_from_the_crystal's_percent": [-21.3, 2.8, 0.3, -1.0, 0.3, 2.8, -21.3], "each_face's_anions_and_any_foreign_ones_inside": {"top": ["3 O on 3 cations at 1.80 Å, -1.65 e"], "bottom": ["3 O on 3 cations at 1.80 Å, -1.65 e"]}, "cell_A": [[4.791, 0.0, 0.0], [2.396, 4.149, 0.0], [0.0, 0.0, 29.3]], "fractional_positions": {"Al": "0.0018 0.9977 0.7610; 0.3351 0.3310 0.7276; 0.6685 0.6643 0.7184; 0.0018 0.9976 0.6542; 0.3352 0.3310 0.6389; 0.6685 0.6643 0.5821; 0.0018 0.9976 0.5647; 0.3352 0.3310 0.5083; 0.6685 0.6643 0.4917; 0.0019 0.9976 0.4353; 0.3352 0.3309 0.4179; 0.6685 0.6642 0.3611; 0.0019 0.9975 0.3458; 0.3352 0.3308 0.2816; 0.6686 0.6642 0.2724; 0.0019 0.9975 0.2390", "O": "0.9921 0.3550 0.7569; 0.6542 0.9879 0.7569; 0.3592 0.6501 0.7569; 0.6465 0.3299 0.6841; 0.0250 0.6423 0.6841; 0.3341 0.0208 0.6841; 0.0033 0.3030 0.6101; 0.3072 0.6908 0.6101; 0.6950 0.9991 0.6101; 0.9741 0.6643 0.5367; 0.3629 0.9699 0.5367; 0.6685 0.3586 0.5367; 0.3351 0.6366 0.4633; 0.6408 0.0253 0.4633; 0.0296 0.3309 0.4633; 0.6965 0.3044 0.3899; 0.3087 0.9961 0.3899; 0.0004 0.6922 0.3899; 0.9787 0.3529 0.3159; 0.6697 0.9744 0.3159; 0.3573 0.6653 0.3159; 0.6446 0.3451 0.2431; 0.3495 0.0072 0.2431; 0.0117 0.6401 0.2431"}}, "run_times": ["a crystal's r²SCAN+rVV10 relaxation in VASP, with steps from PET-MAD (10 atoms): 409 s on 8 vCPUs (AMD EPYC).", "a search of the faces with the learned potential PET-MAD, 4 runs (40 atoms): 109 to 226 s each on 16 vCPUs (AMD EPYC, Intel Xeon).", "a film's r²SCAN+rVV10 relaxation in VASP, with steps from PET-MAD, 2 runs (40 atoms): 428 to 606 s each on 16 vCPUs (AMD EPYC, Intel Xeon).", "relaxations with the learned potential PET-MAD (40 atoms): 29 s on 8 vCPUs (AMD EPYC).", "a film's single points in VASP, in r²SCAN+rVV10, r²SCAN, PBEsol and the LDA, with Bader's charges by critic2 (40 atoms): 388 s on 16 vCPUs (Intel Xeon).", "a film's one-shot HSE06 single point in VASP, after one in r²SCAN+rVV10 (40 atoms): 538 s on 16 vCPUs (AMD EPYC).", "a crystal's single points in VASP, in r²SCAN+rVV10, r²SCAN, PBEsol and the LDA, with Bader's charges by critic2, 2 runs (10 atoms): 139 to 185 s each on 8 vCPUs (AMD EPYC).", "a crystal's one-shot HSE06 single point in VASP, after one in r²SCAN+rVV10 (10 atoms): 135 s on 16 vCPUs (AMD EPYC).", "a crystal's one-shot HSE06 single point in VASP, after one in r²SCAN+rVV10 (10 atoms): 212 s on 8 vCPUs (AMD EPYC)."]}